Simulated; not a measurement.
{"material": "amorphous SiO₂/largely crystalline HfO₂ with an oxide layer of 50% Nb and 50% Ti", "family": "dipole layers between amorphous silica and largely crystalline hafnia", "design": {"dopant": "Nb", "codopant": "Ti", "share": 50}, "added_cations_1e14_per_cm2": {"Nb": 3.63, "Ti": 3.63}, "method": "Learned potentials made this structure. NEP89 quenched the two films, and PET-MAD relaxed them, and then, with every mass set to 25 u, melted the middle of the stack at 5000 K, held it at 3200 K for 4.5 ps, cooled it to 1400 K in 9 ps and then to 100 K, and relaxed it. r²SCAN at 500 eV (PAW, Γ point, dipole correction) then relaxed it for up to 12 steps, towards 0.12 eV/Å. Atoms tagged 0 stayed where the potentials put them, and those tagged 2 moved as one body. The undoped stacks' and crystalline oxides' values were calculated beforehand in the DFT code, with the same PAW files. A threshold shift is the vacuum step of a blank, which is the same stack with a layer of HfO₂, less this stack's.", "check_against_measurements": "This method missed its check: for six elements, differences between mean shifts were 0.32 V off, where 0.25 was allowed and predicting no change gives 0.44. That supports a large change's direction, and not its size. The other quantities are unchecked. No measured shift was compared for Nb. Measured with Ti alone, in other stacks: about +0.25 V for 1 nm of its oxide (Maeng et al., Applied Physics Letters 96, 082905, 2010).", "limits": "There is no silicon channel, gate metal or fixed charge, and the layer was put at the interface by hand. The potentials have no explicit long-range electrostatics. PET-MAD's energies favour large dipoles more than r²SCAN's do, so it probably exaggerates differences between layers. The slab's free faces can set its gap. The melt's height is fixed by an assumed volume for each oxide, which the added thickness mostly repeats.", "note": "This is one small glass. Its step scatters from glass to glass by 0.6 to 1.2 V, depending on the layer, so only the mean of many is a prediction. A state's shares are as the DFT code divides it among the atoms, and another division would give other shares.", "zero_of_the_shifts": "The blank only adds HfO₂ to HfO₂, which should shift nothing, yet its vacuum step lies 0.26 ± 0.05 V from that of the stack with no layer, for an unknown cause. So the zero of these shifts is unsure by about that much, and those from the blank were mostly more negative than the measured ones. This layer's mean shift is negative from the blank and positive from the stack with no layer, so the calculation doesn't show which way it moves a threshold.", "threshold_shift_of_all_cells_V": {"mean": -0.101, "standard_error": 0.06, "cells": 127, "mean_from_the_stack_with_no_layer": 0.162}, "r2SCAN": {"vacuum_step_hafnia_less_silica_eV": -1.527, "slab_gap_eV": 3.23, "highest_filled_state_shares": {"Si": 0.0, "O": 0.95, "Hf": 0.04, "Ti": 0.0, "Nb": 0.01}, "lowest_empty_state_shares": {"Si": 0.01, "O": 0.25, "Hf": 0.01, "Ti": 0.46, "Nb": 0.27}, "threshold_shift_V": -0.074, "largest_force_left_eV_per_angstrom": 0.065, "dopants": {"Nb": {"effective_coordination_number": 4.66, "oxygen_bond_angstrom": 1.924, "share_of_its_oxygens_on_Si": 0.15, "share_of_its_oxygens_on_Hf": 0.6}, "Ti": {"effective_coordination_number": 4.22, "oxygen_bond_angstrom": 1.851, "share_of_its_oxygens_on_Si": 0.31, "share_of_its_oxygens_on_Hf": 0.38}}, "Si_O_Si_bridges": 43, "oxygens_on_one_Si": 10, "O_O_bonds": 0}, "structure_from_the_learned_potentials": {"cell_angstrom": [10.5, 10.5, 29.0], "elements": "Si Si Si Si O Si O O O O O O O O Si O Si O O O O Si Si O Si O Si Si O Si O Si O O Si O O Si Si O Si O O O Si O Si O O O O O O O O Si O O O Si O O O O O O Si O O O Si O O O O Hf Hf Hf O O Hf O Hf O Hf O O Hf O O Hf Hf O O Hf Hf O O Hf Hf O O O O Hf O O Hf O Hf O O Hf O O O O O O O Hf O O O O Hf Hf O O O O O Hf Hf O O O O O O O O Hf Hf Ti Nb O O O O O O Ti O Ti O O Nb O O Nb Nb O O O O O O Ti O", "tags": "10110101010010101001100110010000001010010001110011011111001011010101111012222222211112211112212111111122111221212121221211121121221112221212222211111111111111111111111111", "positions_angstrom": [[5.848, 0.03, 11.186], [0.029, 0.477, 6.088], [7.07, 2.671, 10.782], [2.09, 2.072, 9.908], [0.359, 4.674, 5.448], [0.549, 2.992, 12.245], [9.82, 3.483, 7.47], [8.72, 8.279, 12.108], [0.684, 6.24, 7.658], [6.294, 9.023, 11.556], [0.181, 1.954, 5.436], [3.672, 9.9, 7.74], [0.638, 9.243, 11.503], [10.15, 7.222, 5.459], [4.564, 3.791, 9.386], [7.643, 7.976, 5.537], [10.335, 6.209, 9.068], [6.54, 6.491, 7.335], [8.519, 3.264, 5.168], [5.145, 10.462, 9.732], [2.357, 0.708, 10.764], [5.299, 6.483, 8.347], [2.772, 0.63, 7.138], [5.095, 6.822, 12.868], [9.684, 8.72, 10.935], [7.267, 3.893, 7.39], [9.726, 9.904, 8.608], [3.553, 7.15, 13.286], [4.418, 3.445, 7.839], [9.18, 8.419, 5.964], [9.658, 9.838, 5.288], [4.358, 3.107, 6.268], [4.987, 6.878, 5.256], [2.139, 1.494, 8.366], [1.296, 5.742, 11.778], [1.559, 10.446, 6.296], [4.725, 0.432, 12.285], [0.732, 6.16, 6.028], [6.57, 6.749, 5.747], [5.202, 7.967, 8.975], [3.713, 6.039, 5.919], [9.44, 8.628, 7.583], [3.912, 6.239, 7.523], [5.643, 2.856, 10.084], [4.25, 9.267, 9.116], [3.531, 8.79, 13.481], [8.556, 4.02, 8.345], [9.779, 0.637, 7.532], [7.091, 1.082, 11.137], [0.124, 6.447, 12.635], [2.232, 6.563, 5.526], [7.36, 1.003, 16.312], [5.185, 5.318, 9.496], [9.961, 7.551, 9.862], [8.231, 3.191, 9.734], [1.716, 9.765, 10.391], [7.074, 5.351, 5.097], [8.817, 5.601, 8.668], [9.578, 3.537, 12.771], [9.993, 3.36, 5.859], [0.699, 2.571, 10.658], [2.624, 6.64, 12.029], [3.708, 4.437, 5.571], [0.804, 9.801, 9.046], [3.584, 1.677, 6.18], [0.807, 5.507, 10.21], [7.146, 3.866, 5.765], [3.134, 3.326, 10.04], [3.0, 8.827, 10.078], [8.924, 9.865, 9.994], [4.242, 10.257, 13.68], [5.812, 2.971, 5.535], [4.153, 0.157, 20.212], [0.741, 6.622, 23.85], [7.745, 6.622, 23.843], [4.244, 0.003, 22.373], [5.994, 2.668, 23.473], [7.744, 0.005, 22.374], [5.994, 4.138, 22.081], [9.496, 6.667, 21.888], [9.493, 2.667, 23.48], [5.526, 8.181, 18.702], [2.404, 6.437, 19.726], [1.903, 2.937, 16.372], [9.68, 1.364, 19.718], [5.995, 6.666, 21.888], [9.494, 4.139, 22.089], [10.016, 6.702, 16.449], [8.844, 0.223, 14.281], [0.726, 5.402, 20.246], [2.704, 1.005, 16.336], [7.744, 5.253, 22.37], [7.74, 3.815, 23.901], [0.617, 7.877, 19.931], [0.744, 5.255, 22.376], [0.139, 3.566, 17.367], [0.89, 2.596, 19.076], [9.622, 10.263, 18.459], [2.779, 4.902, 15.984], [9.44, 6.47, 19.721], [8.965, 2.57, 18.229], [7.265, 3.588, 15.139], [2.49, 1.419, 21.891], [2.493, 9.391, 22.089], [6.15, 6.594, 19.776], [0.819, 0.296, 20.316], [2.852, 5.293, 18.01], [0.742, 0.005, 22.376], [5.996, 1.416, 21.89], [5.768, 1.504, 19.713], [2.49, 6.67, 21.892], [4.421, 3.924, 16.351], [4.244, 5.254, 22.372], [7.47, 8.89, 16.683], [4.246, 6.62, 23.846], [2.913, 8.253, 19.046], [9.493, 9.39, 22.084], [4.245, 3.813, 23.899], [4.202, 2.875, 20.008], [5.995, 9.388, 22.084], [4.675, 4.09, 18.289], [7.759, 0.528, 20.144], [7.791, 5.4, 20.288], [0.743, 1.373, 23.851], [2.051, 10.491, 18.207], [7.717, 9.336, 18.626], [2.494, 2.667, 23.476], [0.771, 5.177, 16.128], [7.742, 9.064, 23.901], [0.741, 9.065, 23.902], [9.353, 7.818, 18.084], [9.931, 8.067, 14.96], [2.541, 1.529, 19.691], [2.492, 7.918, 23.477], [4.244, 9.062, 23.9], [0.744, 3.816, 23.903], [6.007, 0.016, 18.409], [7.744, 1.373, 23.85], [4.254, 5.681, 20.221], [4.243, 1.371, 23.845], [2.494, 4.14, 22.087], [9.493, 1.418, 21.894], [5.994, 7.916, 23.473], [9.493, 7.917, 23.474], [9.27, 7.145, 13.605], [7.388, 9.815, 15.114], [7.041, 3.438, 12.215], [5.674, 10.095, 14.493], [3.826, 1.55, 18.007], [0.779, 1.785, 13.297], [9.607, 2.668, 15.823], [7.731, 5.956, 12.651], [7.638, 2.621, 16.769], [3.375, 0.814, 14.502], [6.693, 7.557, 12.533], [6.01, 5.472, 18.201], [1.149, 7.846, 17.104], [4.219, 9.552, 18.359], [0.824, 0.372, 15.859], [7.785, 7.926, 20.002], [8.06, 4.294, 13.596], [0.75, 9.008, 18.457], [8.963, 5.691, 14.835], [6.361, 2.785, 18.252], [9.634, 5.271, 18.013], [1.548, 4.262, 12.434], [3.896, 9.676, 16.608], [3.157, 6.301, 14.613], [10.283, 1.259, 14.761], [7.353, 8.098, 14.136]]}, "structure_after_r2SCAN": {"cell_angstrom": [10.5, 10.5, 29.0], "elements": "Si Si Si Si O Si O O O O O O O O Si O Si O O O O Si Si O Si O Si Si O Si O Si O O Si O O Si Si O Si O O O Si O Si O O O O O O O O Si O O O Si O O O O O O Si O O O Si O O O O Hf Hf Hf O O Hf O Hf O Hf O O Hf O O Hf Hf O O Hf Hf O O Hf Hf O O O O Hf O O Hf O Hf O O Hf O O O O O O O Hf O O O O Hf Hf O O O O O Hf Hf O O O O O O O O Hf Hf Ti Nb O O O O O O Ti O Ti O O Nb O O Nb Nb O O O O O O Ti O", "tags": "10110101010010101001100110010000001010010001110011011111001011010101111012222222211112211112212111111122111221212121221211121121221112221212222211111111111111111111111111", "positions_angstrom": [[5.963, -0.023, 11.1], [0.029, 0.477, 6.088], [7.112, 2.642, 10.752], [2.137, 2.066, 9.894], [0.359, 4.674, 5.448], [0.641, 2.948, 12.198], [9.82, 3.483, 7.47], [8.807, 8.212, 12.076], [0.684, 6.24, 7.658], [6.421, 8.978, 11.483], [0.181, 1.954, 5.436], [3.672, 9.9, 7.74], [0.689, 9.244, 11.499], [10.15, 7.222, 5.459], [4.599, 3.784, 9.382], [7.643, 7.976, 5.537], [10.352, 6.176, 9.06], [6.54, 6.491, 7.335], [8.519, 3.264, 5.168], [5.242, 10.432, 9.656], [2.414, 0.707, 10.749], [5.299, 6.483, 8.347], [2.772, 0.63, 7.138], [5.211, 6.698, 12.664], [9.757, 8.699, 10.912], [7.267, 3.893, 7.39], [9.726, 9.904, 8.608], [3.692, 7.056, 13.141], [4.418, 3.445, 7.839], [9.18, 8.419, 5.964], [9.658, 9.838, 5.288], [4.358, 3.107, 6.268], [4.987, 6.878, 5.256], [2.139, 1.494, 8.366], [1.39, 5.676, 11.703], [1.559, 10.446, 6.296], [4.828, 0.376, 12.178], [0.732, 6.16, 6.028], [6.57, 6.749, 5.747], [5.213, 7.962, 8.964], [3.713, 6.039, 5.919], [9.44, 8.628, 7.583], [3.912, 6.239, 7.523], [5.686, 2.847, 10.062], [4.277, 9.266, 9.098], [3.7, 8.689, 13.358], [8.556, 4.02, 8.345], [9.779, 0.637, 7.532], [7.181, 1.05, 11.057], [0.24, 6.396, 12.57], [2.232, 6.563, 5.526], [7.561, 0.865, 16.156], [5.206, 5.314, 9.491], [10.04, 7.53, 9.85], [8.268, 3.189, 9.726], [1.751, 9.774, 10.376], [7.074, 5.351, 5.097], [8.817, 5.601, 8.668], [9.67, 3.47, 12.703], [9.993, 3.36, 5.859], [0.733, 2.55, 10.609], [2.721, 6.576, 11.906], [3.708, 4.437, 5.571], [0.812, 9.81, 9.049], [3.584, 1.677, 6.18], [0.839, 5.437, 10.164], [7.146, 3.866, 5.765], [3.178, 3.316, 10.048], [3.038, 8.839, 10.071], [8.949, 9.831, 10.003], [4.411, 10.153, 13.564], [5.812, 2.971, 5.535], [4.388, -0.043, 20.032], [0.993, 6.407, 23.669], [7.996, 6.406, 23.662], [4.496, -0.212, 22.192], [6.245, 2.452, 23.292], [7.996, -0.21, 22.193], [6.245, 3.923, 21.899], [9.748, 6.451, 21.706], [9.745, 2.452, 23.299], [5.752, 7.993, 18.549], [2.647, 6.254, 19.554], [2.113, 2.782, 16.222], [9.928, 1.169, 19.538], [6.247, 6.45, 21.706], [9.746, 3.923, 21.908], [10.235, 6.543, 16.301], [9.012, 0.065, 14.102], [0.975, 5.205, 20.061], [2.877, 0.848, 16.201], [7.996, 5.038, 22.189], [7.992, 3.6, 23.719], [0.866, 7.682, 19.777], [0.996, 5.04, 22.195], [0.364, 3.399, 17.206], [1.131, 2.385, 18.888], [9.873, 10.077, 18.29], [2.987, 4.748, 15.805], [9.679, 6.276, 19.554], [9.195, 2.397, 18.086], [7.413, 3.493, 15.091], [2.742, 1.203, 21.71], [2.744, 9.176, 21.908], [6.39, 6.397, 19.589], [1.064, 0.093, 20.144], [3.07, 5.146, 17.828], [0.994, -0.21, 22.195], [6.247, 1.2, 21.709], [5.993, 1.311, 19.535], [2.742, 6.454, 21.711], [4.62, 3.766, 16.188], [4.496, 5.038, 22.19], [7.708, 8.761, 16.532], [4.497, 6.405, 23.665], [3.127, 8.072, 18.869], [9.744, 9.174, 21.903], [4.496, 3.597, 23.718], [4.426, 2.681, 19.833], [6.246, 9.172, 21.902], [4.893, 3.929, 18.118], [8.004, 0.326, 19.962], [8.039, 5.194, 20.106], [0.995, 1.157, 23.67], [2.284, 10.306, 18.043], [7.955, 9.16, 18.469], [2.745, 2.452, 23.295], [0.976, 5.009, 15.942], [7.994, 8.848, 23.72], [0.992, 8.85, 23.72], [9.599, 7.647, 17.933], [10.046, 7.977, 14.878], [2.776, 1.332, 19.532], [2.744, 7.702, 23.296], [4.496, 8.847, 23.719], [0.996, 3.6, 23.722], [6.235, -0.168, 18.231], [7.996, 1.157, 23.669], [4.501, 5.471, 20.031], [4.495, 1.155, 23.664], [2.746, 3.924, 21.906], [9.745, 1.203, 21.712], [6.246, 7.7, 23.292], [9.744, 7.701, 23.292], [9.372, 7.063, 13.529], [7.569, 9.686, 14.966], [7.094, 3.368, 12.205], [5.853, 10.025, 14.352], [4.065, 1.349, 17.842], [0.925, 1.727, 13.213], [9.791, 2.539, 15.671], [7.861, 5.866, 12.554], [7.842, 2.478, 16.647], [3.522, 0.698, 14.375], [6.806, 7.463, 12.413], [6.26, 5.284, 18.011], [1.386, 7.684, 16.914], [4.453, 9.369, 18.168], [0.991, 0.237, 15.735], [8.024, 7.726, 19.824], [8.163, 4.218, 13.536], [0.993, 8.811, 18.298], [9.085, 5.595, 14.758], [6.574, 2.617, 18.11], [9.869, 5.098, 17.847], [1.648, 4.211, 12.39], [4.097, 9.487, 16.427], [3.339, 6.198, 14.47], [10.438, 1.114, 14.638], [7.416, 7.934, 14.06]]}, "run_times": ["melt and quench of 2 cells with the learned potential PET-MAD, 64 runs (170 atoms): 3,146 to 6,176 s each on 4 vCPUs (AMD EPYC, Intel Xeon).", "r²SCAN relaxation, 128 runs (170 atoms): 121 to 944 s each on 16 vCPUs (AMD EPYC, Intel Xeon).", "HSE06 single point, 4 runs (170 atoms): 525 to 1,645 s each on 16 vCPUs (AMD EPYC, Intel Xeon)."]}